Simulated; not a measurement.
{"formula": "CsCdAuS2", "space_group": "Cmme", "property": "relaxed structure and ground state", "method": {"name": "AM05", "program": "VASP 6.6.1", "in_general": "The crystal is relaxed with density functional theory in VASP, a plane-wave PAW code, using AM05, a GGA functional, with spin. DFT starts from a learned potential's guess (PET-MAD or PET-OMat) where that lies near the starting structure, and from the starting structure too where the guess goes far. A few collinear magnetic orders are tried wherever a moment survives, and the relaxation keeps the starting symmetry unless such an order lowers it. All this is at 0 K, for perfectly ordered crystals, without zero-point energy, spin–orbit coupling, a Hubbard U or long-range dispersion forces. VASP gives the energies, forces and stresses, and our own optimiser moves the atoms and the cell, with the stress corrected for the finite cutoff."}, "values": {"volume_Å3_per_atom": 28.72, "density_g_per_cm3": 5.86, "band_gap_eV": 2.18, "least_direct_gap_eV": 2.54, "magnetic_order": "none"}, "structure": {"cell": {"a": 6.691, "b": 14.022, "c": 6.121}, "sites": [["Cs", "4g", 0, 0.25, 0.2655], ["Cd", "4a", 0.25, 0, 0], ["Au", "4d", 0, 0, 0.5], ["S", "8m", 0, 0.1053, 0.789]], "relaxed_in": "AM05", "starting_structure": "a measured one from the Crystallography Open Database", "before_relaxation": {"space_group": "Cmme", "cell": {"a": 6.583, "b": 14.055, "c": 6.037}, "sites": [["Cs", "4g", 0, 0.25, 0.2719], ["Cd", "4a", 0.25, 0, 0], ["Au", "4d", 0, 0, 0.5], ["S", "8m", 0, 0.1087, 0.7881]]}}, "measured": ["Measured at an unlisted temperature: a = 6.583 Å, b = 14.055 Å and c = 6.037 Å (Chemistry - A European Journal, 1998; COD 1510375). The relaxed volume is 2.8% larger. In the measured cell, the relaxed fractional coordinates put every atom within 0.05 Å of its measured place."], "notes_on_the_results": {"notes": ["Relaxed CsCdAuS₂: space group Cmme, 10 atoms in the primitive cell, 28.72 Å³ per atom, 5.86 g/cm³", "Neighbours: Cs has 8 S (2 at 3.55, 2 at 3.79 and 4 at 3.93 Å) and 2 Au at 3.79 Å [CsS₈ cube]. Cd has 4 S at 2.58 Å [CdS₄ tetrahedron, angles 99 to 120°]. Au has 2 S at 2.30 Å (180° apart). S has 1 Au at 2.30 Å, 2 Cd at 2.58 Å and 4 Cs (1 at 3.55, 1 at 3.79 and 2 at 3.93 Å). The shortest Cd–Cd distance is 3.35 Å, Au–Au 3.35 Å and Cd–Au 3.49 Å.", "Elemental S couldn't be calculated in AM05, so there is no formation energy.", "Magnetism: no moments survive from a start with parallel spins.", "Band gap (AM05): 2.18 eV, indirect, from the zone-boundary point k = (0, 1, 0.5) to a point near k = (0, 0, 0.07). The least direct gap is 2.54 eV, at a point near k = (0, 0, 0.07). Here k is in the reciprocal axes of the conventional cell."]}, "run_times": {"this_calculation": ["VASP, AM05 single point, 2 runs (10 atoms): 36 s (16 k-points, spin-polarised, light settings) and 51 s (96 k-points) on 16 vCPUs.", "The learned potential PET-OMat, finite-difference Hessian to precondition DFT's relaxation (10 atoms): 7 s on 4 vCPUs (Intel Xeon).", "VASP, AM05 relaxation (10 atoms, 16 k-points, 3 steps): 74 s on 16 vCPUs (AMD EPYC).", "VASP, AM05 single point with band energies (10 atoms, 36 k-points, bands at 89 k-points): 1.9 min on 16 vCPUs (AMD EPYC).", "Together these used 73 vCPU-minutes."]}}